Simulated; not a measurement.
{"formula": "GdPt2In", "space_group": "P6_3/mmc", "property": "plasma frequency and Fermi velocity", "method": {"name": "r²SCAN", "program": "The DFT code and BoltzTraP2 26.3.1", "known_error": "In our tests on 28 metals, its plasma frequencies missed the measured ones by 13% in the median and were mostly too high, most of all in the magnets Fe and FeSn, at 1.7 and 2.6 times the measured."}, "notes": ["BoltzTraP2 interpolated the bands from 264 irreducible k-points. The sums over the Fermi surface are at 300 K, without spin–orbit coupling. The plasma frequency is Drude's, unscreened. All electrons are taken to have one mean free path λ, which isn't calculated. Correlations that make electrons heavier are left out.", "These are the figures of the magnetic order that is given, and can change much with that order.", "The remaining notes are on the crystal's structure and ground state.", "r²SCAN can choose the wrong magnetic order in a metal."], "caution": "The crystal's structure or ground state is in some doubt; see the notes after the results.", "structure": {"cell": {"a": 4.564, "c": 9.092}, "sites": [["Gd", "2c", "1/3", "2/3", 0.25], ["Pt", "4f", "1/3", "2/3", 0.5899], ["In", "2a", 0, 0, 0]], "relaxed_in": "r²SCAN", "starting_structure": "a calculated one from the Materials Project"}, "values": {"plasma_frequency_eV": 4.82, "rms_fermi_velocity_1e5_m_per_s": 6.18, "resistivity_times_mean_free_path_1e-16_ohm_m2": 14.2, "lowest_plasma_frequency_eV": 4.35, "highest_plasma_frequency_eV": 5.04, "resistivity_times_mean_free_path_along_best_axis_1e-16_ohm_m2": 13.1, "resistivity_times_mean_free_path_along_worst_axis_1e-16_ohm_m2": 16.9, "spin_polarisation_of_current_percent": 3}, "ground_state": {"method": "r²SCAN", "program": "dft", "energy_above_hull_meV_per_atom": 0, "magnetic_order": "ferromagnetic", "kind_of_order_is_decided_in_this_method": false}, "notes_on_the_results": {"notes": ["The plasma frequency is 5.04 eV in the ab plane and 4.35 along c, with a root mean square of 4.82.", "The resistivity times λ is 13.1 × 10⁻¹⁶ Ω m² in the ab plane and 16.9 along c, with a harmonic mean of 14.2.", "The mean plasma frequency is 3.46 eV for the majority spin and 3.35 eV for the minority spin, which add in squares. In these sums the two spins have 0.26 and 0.21 states per eV and atom, with root-mean-square velocities of 5.96 and 6.45 × 10⁵ m/s. With one relaxation time, the current's spin polarisation is 3%, in favour of the majority spin.", "The remaining notes are on the crystal's structure and ground state.", "The magnetic order is undecided, since the lowest states are too close to rank with confidence."]}, "run_times": {"this_property": ["r²SCAN single point with band energies, 5 runs (8 atoms, 726 k-points, spin-polarised): from 12 s (bands at 42 k-points) to 42 s (bands at 320 k-points) on 16 vCPUs (AMD EPYC), summing to 2.1 min.", "BoltzTraP2, band interpolation and Boltzmann transport, 3 runs (8 atoms, 10 bands): from 12 s (42 irreducible k-points) to 18 s (264 irreducible k-points) on 4 vCPUs (AMD EPYC), summing to 46 s.", "Together these used 36 vCPU-minutes."]}}